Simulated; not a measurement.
{"material": "amorphous Ge₂₇S₅₀Te₂₃", "nominal_atomic_percent": {"Ge": 27.0, "S": 50.0, "Te": 23.0}, "how_its_cells_were_made": "A learned potential (a NEP) cooled 6 melts of about 100 atoms (starting temperature 1200 K) at 0.7 K/ps, under 0.3 GPa, and another, PET-MAD, annealed them. VASP, in r²SCAN+rVV10 without spin, then relaxed each glass's atoms and volume at 0 K. The melts were cooled under a load, which was chosen to bring six trial glasses near their measured densities. So fast a quench leaves more disorder than a real glass has, and the composition may really crystallise or unmix.", "cell": "Number 4 of 6. One cell's values scatter about the glass's.", "atoms_in_the_cell": {"Ge": 27, "S": 50, "Te": 23}, "structure": {"method": "A learned potential's quench, last relaxed in r²SCAN+rVV10 by our DFT code.", "cubic_cell_side_angstrom": 14.401, "positions_angstrom": {"Ge": [[11.75, 11.42, 0.52], [1.24, 9.4, 6.12], [8.67, 6.36, 14.2], [5.55, 7.18, 1.43], [13.07, 4.0, 9.08], [9.4, 6.17, 4.81], [13.81, 8.91, 14.01], [13.1, 1.91, 3.14], [1.82, 5.29, 9.91], [8.68, 2.89, 14.09], [12.42, 0.53, 8.83], [0.87, 1.12, 4.82], [7.07, 12.71, 3.68], [8.09, 9.27, 4.09], [8.29, 13.7, 0.26], [12.11, 14.15, 5.51], [2.44, 8.72, 1.1], [13.97, 9.95, 2.81], [0.47, 6.04, 6.92], [10.2, 2.4, 10.84], [8.01, 8.08, 7.36], [11.41, 11.83, 7.82], [9.8, 10.15, 9.55], [5.94, 6.56, 5.08], [2.53, 6.79, 4.17], [10.71, 4.27, 2.12], [10.63, 8.83, 12.83]], "S": [[11.36, 0.56, 3.58], [0.64, 8.07, 7.83], [7.49, 1.11, 13.5], [4.55, 9.16, 0.67], [10.86, 3.99, 9.44], [11.06, 0.93, 7.13], [7.48, 5.15, 4.32], [7.32, 4.65, 13.73], [9.04, 2.83, 1.9], [2.26, 6.67, 1.98], [0.6, 0.89, 2.58], [14.29, 13.72, 5.73], [10.59, 3.07, 12.97], [13.32, 8.17, 1.67], [13.73, 9.43, 4.97], [12.83, 5.24, 7.24], [9.78, 7.96, 3.55], [11.36, 12.04, 5.63], [1.63, 10.52, 2.19], [5.99, 8.4, 3.77], [13.75, 2.74, 5.1], [4.15, 5.32, 4.72], [8.09, 8.7, 9.48], [9.64, 6.6, 6.98], [12.52, 11.63, 2.61], [8.15, 9.98, 6.2], [13.14, 12.81, 8.85], [1.48, 8.34, 13.51], [10.99, 4.72, 4.31], [12.59, 7.79, 12.55], [13.53, 11.09, 13.62], [0.57, 5.94, 4.71], [7.86, 14.33, 2.38], [2.01, 4.69, 7.76], [8.34, 11.02, 2.81], [12.67, 3.37, 1.53], [2.92, 7.24, 10.2], [9.26, 7.18, 12.21], [5.99, 7.13, 7.23], [2.7, 3.64, 11.09], [11.55, 9.64, 8.26], [11.46, 0.57, 10.83], [14.12, 2.01, 8.82], [7.53, 8.03, 0.63], [9.43, 12.22, 8.81], [3.08, 8.75, 5.03], [10.68, 5.99, 0.75], [10.32, 9.68, 0.47], [10.25, 10.66, 11.64], [14.09, 5.26, 10.62]], "Te": [[10.88, 13.76, 14.23], [8.09, 13.56, 5.94], [4.53, 12.34, 3.72], [5.23, 13.68, 8.08], [4.03, 13.93, 1.49], [6.25, 12.78, 11.21], [1.0, 13.66, 11.51], [6.7, 2.82, 7.85], [2.54, 11.99, 13.17], [4.56, 6.69, 11.9], [7.79, 1.84, 5.5], [0.44, 1.17, 13.3], [5.04, 4.19, 10.88], [7.77, 1.64, 10.09], [6.98, 11.71, 13.77], [4.67, 10.98, 7.36], [2.79, 0.45, 8.49], [4.5, 1.91, 2.93], [3.26, 1.43, 13.46], [3.81, 3.47, 0.71], [4.13, 11.04, 11.2], [1.98, 11.63, 7.24], [3.23, 1.47, 5.78]]}}, "density": {"method": "The volume that VASP's r²SCAN+rVV10 gave after the learned potential's quench.", "known_error": "It was about 4% under the measured density in 32 chalcogenide glasses and films.", "g_per_cm3": 3.61}, "thermal_conductivity": {"method": "Calculated by the harmonic theory of Allen and Feldman, in r²SCAN+rVV10 without spin, by our plane-wave PAW DFT code. That relaxed the cell's atoms again at its volume, to 0.003 eV/Å, and found its force constants by perturbation theory, at 300 eV and Γ. They were interpolated to 4×4×4 wavevectors, with the long-ranged forces of the Born charges. A mode's diffusivity sums its couplings to the others by the heat flux, and we gave that sum's delta function a Gaussian's standard deviation of 0.51 meV, which is four spacings of the lower half of the modes. The modes have Bose–Einstein statistics, and the structure is frozen at every temperature. Anharmonicity, the long free paths of sound waves, any electrons' heat and a film's interfaces are left out.", "known_error": "It usually reads low, and it failed its check on changes. For about 35 chalcogenide glasses and films at room temperature, it gave a median of about 0.75 of the measured value, and 0.6 to 1.15 for eight in ten. Most bulk selenides read about 0.7, as did Ge₂Sb₂Te₅, the best-measured film, while one laboratory's films and two Te-rich glasses mostly read high. It followed the changes among bulk Ge–Ga–Se glasses, but among like tellurides it did worse than assuming none. Other temperatures are unchecked, and many such glasses soften or crystallise below 600 K.", "at_300_k_w_per_m_k": 0.172, "along_x_y_and_z_at_300_k_w_per_m_k": [0.166, 0.161, 0.187], "by_temperature_w_per_m_k": {"100 K": 0.139, "150 K": 0.154, "200 K": 0.163, "250 K": 0.168, "300 K": 0.172, "400 K": 0.175, "500 K": 0.177, "600 K": 0.178}}, "dielectric_response": {"method": "Perturbation theory in r²SCAN+rVV10 by our DFT code, on one shifted k-point, with the ions' part from the harmonic modes at Γ. One soft mode can dominate that part in a cell.", "known_error": "These weren't checked against measurements, and defect levels in a quenched cell's gap can inflate them. In 99 chalcogenide cells the electronic constant was a median 6% above that of a method in VASP, and the static one 9%. In this cell, the program warned that the k-points may be too few for this response.", "electronic_dielectric_constant": 6.52, "static_dielectric_constant": 9.62, "mean_born_charges_e": {"Ge": 2.71, "S": -1.45, "Te": -0.04}}, "run_times": ["r²SCAN+rVV10 relaxation, perturbation theory with a field and Allen–Feldman sums in our DFT code (100 atoms): 955 s on 16 vCPUs (AMD EPYC)."]}